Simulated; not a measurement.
{"formula": "YZr7", "space_group": "Fm-3m", "property": "orbital make-up of the electronic states", "method": {"name": "r²SCAN, with Löwdin's projections of the states", "program": "our DFT code", "known_error": "In our tests on 61 crystals, our DFT code and VASP agreed within 0.05 eV on a centre and 1 point on a share nine times in ten, but another choice of orbitals often changes a share by 10 to 60% of itself, and typically moves a centre by 0.1 eV, or by 0.3 for an early metal's d and 0.7 for a metal's p."}, "notes": ["Our DFT code projects the states on free atoms' orbitals, made orthogonal by Löwdin's method, and our own script averages over energy, so counts and shares are approximate.", "A shell's centre is the mean energy of the middle 80% of its filled states, over all its element's atoms, and its marks are the means around their 10% and 90% points. Its count includes its share of the bonds, so a formally empty shell has one too.", "Energies are from the Fermi level, and states are counted down to −17 eV. A shell may have gaps between its marks, so its centre is a mean and needn't be a level. Weight in a distant band can pull a mark far out, and the centre too.", "Densities of states are of both spins, and are converged to about 5%, except beside narrow peaks and in dips. Those at the Fermi level are averaged over about 0.1 eV, so beside a steep edge they take in its tail.", "The rest of the states lies in shells that aren't named, such as most elements' outer s, or in no orbital, as between the atoms. Most metals' empty p shells aren't projected on, so their neighbours' counts and shares take in part of that weight.", "The d shell of Y is wide enough to take in part of the neighbours' states, so its weight in the filled states and at the Fermi level can be too high."], "values": {"filled_shells": {"Y 4d": {"electrons_per_atom": 2.3, "centre_eV": -1.49, "lower_mark_eV": -2.7, "upper_mark_eV": -0.3}, "Zr 4d": {"electrons_per_atom": 3.1, "centre_eV": -1.31, "lower_mark_eV": -2.5, "upper_mark_eV": -0.2}}, "states_at_the_fermi_level_per_eV_per_atom": 1.49, "mean_states_per_eV_per_atom_in_ranges_from_the_fermi_level": {"−1.5 to 0 eV": 1.24, "−0.3 to 0 eV": 1.47, "0 to 0.3 eV": 1.43, "0 to 1.5 eV": 1.35}, "shares_at_the_fermi_level_percent": {"Zr 4d": 78, "Y 4d": 7, "the rest": 15}, "states_at_the_fermi_level_per_eV_per_atom_of_its_element": {"Y 4d": 0.81, "Zr 4d": 1.33}}, "structure": {"cell": {"a": 9.176}, "sites": [["Y", "4a", 0, 0, 0], ["Zr", "4b", 0.5, 0.5, 0.5], ["Zr", "24d", 0, 0.25, 0.25]], "relaxed_in": "r²SCAN", "starting_structure": "a calculated one from the Alexandria database"}, "ground_state": {"method": "r²SCAN", "program": "our DFT code", "energy_above_hull_meV_per_atom": 125, "magnetic_order": "none"}, "notes_on_the_results": {"notes": ["Within 1.5 eV of the Fermi level the density of states, per eV and atom and averaged over about 0.1 eV, is highest (1.60) at +0.45 eV. Within 1.5 eV of the Fermi level it is lowest (1.00) at −0.55 eV."]}, "run_times": {"this_property": ["Our DFT code, r²SCAN single point with density of states (8 atoms, 7×7×7 k-mesh, 13×13×13 k-mesh for the density of states): 24 s on 4 vCPUs (Intel Xeon)."]}}